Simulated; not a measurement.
{"material": "amorphous Si₁₅Sb₉Te₇₆", "nominal_atomic_percent": {"Sb": 9.0, "Si": 15.0, "Te": 76.0}, "how_its_cells_were_made": "A learned potential (a NEP) cooled 6 melts of about 100 atoms (starting temperature 1200 K) at 0.7 K/ps, under 0.3 GPa, and another, PET-MAD, annealed them. VASP, in r²SCAN+rVV10 without spin, then relaxed each glass's atoms and volume at 0 K. The melts were cooled under a load, which was chosen to bring six trial glasses near their measured densities. So fast a quench leaves more disorder than a real glass has, and the composition may really crystallise or unmix.", "cell": "Number 1 of 6. One cell's values scatter about the glass's.", "atoms_in_the_cell": {"Sb": 8, "Si": 15, "Te": 74}, "structure": {"method": "A learned potential's quench, last relaxed in r²SCAN+rVV10 by our DFT code.", "cubic_cell_side_angstrom": 15.201, "positions_angstrom": {"Sb": [[7.08, 8.22, 14.18], [0.78, 14.56, 2.31], [5.59, 9.07, 6.49], [3.9, 13.95, 11.63], [8.11, 11.09, 9.24], [2.15, 6.78, 6.85], [0.0, 4.28, 1.46], [5.37, 4.55, 5.21]], "Si": [[12.74, 6.29, 3.74], [12.42, 5.07, 6.75], [12.15, 0.01, 1.66], [5.16, 11.36, 2.5], [12.79, 0.18, 9.85], [3.21, 0.88, 0.06], [1.21, 3.4, 13.12], [12.36, 13.05, 2.52], [11.96, 12.36, 14.47], [12.07, 11.87, 10.99], [2.99, 3.02, 9.84], [8.88, 5.44, 1.0], [1.54, 10.26, 7.74], [4.29, 10.71, 14.2], [6.62, 13.69, 4.22]], "Te": [[9.81, 8.37, 11.12], [9.82, 0.93, 1.97], [1.12, 5.54, 11.85], [3.25, 12.04, 8.44], [3.85, 5.1, 11.07], [13.99, 10.92, 13.95], [10.68, 11.64, 1.32], [10.86, 6.56, 5.42], [14.62, 12.09, 1.95], [2.38, 9.31, 5.53], [13.32, 9.31, 6.29], [3.66, 0.8, 2.56], [9.67, 1.88, 14.21], [13.06, 2.43, 10.98], [12.41, 4.67, 1.87], [4.03, 8.2, 13.92], [1.57, 1.54, 11.44], [14.66, 11.55, 7.22], [11.98, 8.44, 8.58], [6.13, 2.45, 2.74], [9.61, 7.67, 1.82], [7.0, 2.53, 14.25], [13.94, 1.21, 2.98], [3.88, 7.39, 1.61], [10.08, 5.29, 13.93], [11.46, 2.71, 6.93], [7.08, 13.54, 8.22], [10.99, 12.17, 8.74], [10.28, 11.19, 5.29], [3.12, 3.39, 14.79], [4.78, 1.81, 8.52], [10.17, 8.17, 14.01], [1.05, 14.94, 14.72], [12.21, 13.2, 4.98], [0.64, 6.72, 0.15], [7.06, 7.86, 11.35], [8.4, 9.16, 7.12], [8.71, 13.51, 5.61], [5.05, 14.77, 14.1], [7.0, 13.0, 1.84], [1.24, 3.54, 8.04], [12.95, 5.9, 9.07], [6.63, 1.73, 10.56], [4.97, 6.41, 7.53], [13.73, 0.35, 7.5], [6.38, 0.88, 5.07], [8.69, 3.27, 7.04], [4.7, 12.18, 4.86], [6.98, 4.48, 10.95], [6.43, 5.05, 0.35], [2.92, 11.37, 12.24], [0.66, 8.19, 2.5], [13.15, 8.6, 2.78], [3.12, 11.56, 1.06], [3.1, 5.62, 3.96], [10.28, 2.54, 11.1], [1.06, 14.64, 8.3], [2.29, 2.62, 5.64], [12.63, 14.85, 14.4], [13.18, 9.67, 11.49], [14.49, 5.26, 5.26], [2.33, 14.98, 5.93], [13.99, 13.56, 11.16], [10.22, 12.16, 12.69], [8.96, 3.93, 3.16], [10.28, 15.07, 9.77], [7.37, 6.16, 4.06], [6.62, 13.5, 11.08], [1.34, 8.29, 9.23], [6.79, 11.1, 14.12], [6.03, 8.95, 2.54], [8.33, 5.42, 8.61], [14.17, 3.2, 14.26], [5.05, 10.01, 9.14]]}}, "density": {"method": "The volume that VASP's r²SCAN+rVV10 gave after the learned potential's quench.", "known_error": "It was about 4% under the measured density in 32 chalcogenide glasses and films.", "g_per_cm3": 5.12}, "thermal_conductivity": {"method": "Calculated by the harmonic theory of Allen and Feldman, in r²SCAN+rVV10 without spin, by our plane-wave PAW DFT code. That relaxed the cell's atoms again at its volume, to 0.003 eV/Å, and found its force constants by perturbation theory, at 300 eV and Γ. They were interpolated to 4×4×4 wavevectors, with the long-ranged forces of the Born charges. A mode's diffusivity sums its couplings to the others by the heat flux, and we gave that sum's delta function a Gaussian's standard deviation of 0.29 meV, which is four spacings of the lower half of the modes. The modes have Bose–Einstein statistics, and the structure is frozen at every temperature. Anharmonicity, the long free paths of sound waves, any electrons' heat and a film's interfaces are left out.", "known_error": "It usually reads low, and it failed its check on changes. For about 35 chalcogenide glasses and films at room temperature, it gave a median of about 0.75 of the measured value, and 0.6 to 1.15 for eight in ten. Most bulk selenides read about 0.7, as did Ge₂Sb₂Te₅, the best-measured film, while one laboratory's films and two Te-rich glasses mostly read high. It followed the changes among bulk Ge–Ga–Se glasses, but among like tellurides it did worse than assuming none. Other temperatures are unchecked, and many such glasses soften or crystallise below 600 K.", "at_300_k_w_per_m_k": 0.113, "along_x_y_and_z_at_300_k_w_per_m_k": [0.114, 0.106, 0.117], "by_temperature_w_per_m_k": {"100 K": 0.106, "150 K": 0.11, "200 K": 0.111, "250 K": 0.112, "300 K": 0.113, "400 K": 0.113, "500 K": 0.113, "600 K": 0.113}}, "dielectric_response": {"method": "Perturbation theory in r²SCAN+rVV10 by our DFT code, on one shifted k-point, with the ions' part from the harmonic modes at Γ. One soft mode can dominate that part in a cell.", "known_error": "These weren't checked against measurements, and defect levels in a quenched cell's gap can inflate them. In 99 chalcogenide cells the electronic constant was a median 6% above that of a method in VASP, and the static one 9%. In this cell, the program warned that the k-points may be too few for this response.", "electronic_dielectric_constant": 13.8, "static_dielectric_constant": 25.2, "mean_born_charges_e": {"Sb": 2.81, "Si": 2.05, "Te": -0.72}}, "run_times": ["r²SCAN+rVV10 relaxation, perturbation theory with a field and Allen–Feldman sums in our DFT code (97 atoms): 2,604 s on 16 vCPUs (AMD EPYC)."]}